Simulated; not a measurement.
{"formula": "CrTe2", "space_group": "P-3m1", "property": "relaxed structure and ground state", "method": {"name": "BLYP", "program": "dft", "in_general": "The crystal is relaxed with density functional theory in a plane-wave PAW code, using BLYP, a GGA functional, with spin. DFT starts from a learned potential's guess (PET-MAD or PET-OMat) where that lies near the starting structure, and from the starting structure too where the guess goes far. A few collinear magnetic orders are tried wherever a moment survives, and the relaxation keeps the starting symmetry unless such an order lowers it. All this is at 0 K, for perfectly ordered crystals, without zero-point energy, spin–orbit coupling, a Hubbard U or long-range dispersion forces.", "caveats": ["The ground state's runs didn't search the filling of the open d or f shell, so a state of lower energy, perhaps with a gap, may have been missed."]}, "structure": {"cell": {"a": 3.943, "c": 6.732}, "sites": [["Cr", "1a", 0, 0, 0], ["Te", "2d", "1/3", "2/3", 0.2308]], "relaxed_in": "BLYP", "starting_structure": "a calculated one from the Materials Project", "before_relaxation": {"space_group": "P-3m1", "cell": {"a": 3.863, "c": 6.2}, "sites": [["Cr", "1a", 0, 0, 0], ["Te", "2d", "1/3", "2/3", 0.2479]]}}, "values": {"volume_Å3_per_atom": 30.22, "density_g_per_cm3": 5.63, "formation_energy_eV_per_atom": -0.185, "band_gap_eV": 0.0, "magnetic_order": "ferromagnetic", "net_spin_moment_μB_per_formula_unit": 2.48, "largest_atomic_spin_moment_μB": 2.79}, "notes_on_the_results": {"notes": ["Relaxed CrTe₂: space group P-3m1, 3 atoms in the primitive cell, 30.22 Å³ per atom, 5.63 g/cm³", "Neighbours: Cr has 6 Te at 2.76 Å [CrTe₆ octahedron]. Te has 3 Cr at 2.76 Å. The shortest Cr–Cr distance is 3.94 Å.", "The strongest bonds, judged by their lengths, form layers, and the shortest contact between those is Te–Te at 4.28 Å.", "Formation energy: −0.185 eV per atom, from antiferromagnetic bcc Cr (space group Im-3m) and trigonal Te (space group P3_121).", "Magnetism: ferromagnetic, with a net moment of 2.48 μB per formula unit (μ₀M = 0.319 T). The moments within atomic spheres, whose radii are about 0.4 of each atom's shortest bond and so grow with it, are Cr 2.79, Te −0.16 μB.", "This is the lowest state found from 12 collinear starts. On the structure relaxed from parallel spins, rougher runs with fewer k-points give the states these energies in meV per Cr, by the share of Cr–Cr pairs that are opposed: parallel, 0; none at 3.95 Å, all at 6.68 Å and none at 6.84 Å, +6.7; 1/3 at 3.95 Å, none at 6.68 Å and 2/3 at 6.84 Å, +51; 2/3 at 3.95 Å, none at 6.68 Å and 1/3 at 6.84 Å, +70. With each relaxed and with the full k-points, the best other state lies 7.1 meV per Cr higher. The list leaves out further states, from +71 up.", "Band gap (BLYP): none, so it is a metal. The density of states at the Fermi level, averaged over about 0.1 eV, is 0.62 per eV per atom. Its spin polarisation is 43%, in favour of the majority spin."]}, "run_times": {"this_calculation": ["BLYP single point, 13 runs: from 3 s (3 atoms, 450 k-points, light settings) to 7 s (6 atoms, 288 k-points, spin-polarised, light settings) on 4 vCPUs (AMD EPYC), summing to 60 s.", "BLYP single point, 3 runs (12 atoms, 144 k-points, spin-polarised, light settings): 7 to 12 s each on 16 vCPUs (AMD EPYC), summing to 26 s.", "BLYP relaxation, 2 runs (3 atoms, spin-polarised): 10 s (450 k-points, 6 steps) and 15 s (576 k-points, 8 steps) on 4 vCPUs (AMD EPYC).", "BLYP relaxation, 2 runs (spin-polarised, 6 steps): 24 s (6 atoms, 1,445 k-points) and 55 s (3 atoms, 2,890 k-points) on 16 vCPUs.", "BLYP single point with band energies (3 atoms, 2,890 k-points, bands at 320 k-points, spin-polarised): 15 s on 4 vCPUs (AMD EPYC).", "Together these used 35 vCPU-minutes."]}}